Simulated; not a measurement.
{"property": "XPS core-level shifts at a defect", "host": "bixbyite In₂O₃", "formula": "In2O3", "space_group": "Ia-3", "defect": "an interstitial O next to an interstitial O", "symbol": "O_i–O_i(-2)", "charge": -2, "series": ["Core-level shifts of the host's atoms around native defects in bixbyite In₂O₃"], "method": "Every value is calculated by DFT, and not measured, in the plane-wave PAW program VASP 6.6.1. The cell has 160 sites, on a lattice from r²SCAN in our DFT code, with one mean-value k-point, a cutoff of 410 eV and the PAW files In_d and O. The start is the lowest state of this charge in an earlier search of many sites, shapes and spins, in r²SCAN and HSE06. Its relaxation is in the meta-GGA r²SCAN, as a closed shell. That state's bonds, charges and core levels are used to choose at most three atoms, within 5.5 Å of the defect. On that structure, r²SCAN, the screened hybrid HSE06 and the GGA PBEsol give each one's binding energy as the difference of two total energies (ΔSCF), without and with a whole core hole. Its electron leaves the cell, the valence electrons relax, and the atoms and the other core electrons are held. The hole has no spin, and there is no spin–orbit coupling. Such an energy holds a constant of the PAW file, so only its shift is given, from a reference in the same supercell. Our own code aligns each cell with the perfect one by its far atoms' core levels, and takes out the potential of a charged defect's images, as Kumagai and Oba's point charges (Phys. Rev. B 89, 195205) in the crystal's calculated static permittivity. Bader charges are from critic2, with the smooth valence density summed in the whole density's basins, so they can differ from all-electron ones. The warm-ups start from neutral atoms' density, which in a charged cell draws a harmless warning from VASP's mixer (BRMIX).", "definitions": "A positive shift is to a higher binding energy. It's that between two peaks of one sample, with one Fermi level, in the limit of few defects. A defect that moves the Fermi level also moves all the peaks together, which isn't counted. A charged defect's own potential is counted, with no screening by free carriers or by a nearby defect of the other sign. The initial-state part is from the Kohn–Sham core level in the ground state, and the screening part is the rest, which is negative where the electrons screen the hole better than at the reference. The final state is the one that an SCF with a closed shell reached, and there are no satellites, widths or intensities. Few atoms lie beside a dilute defect, so a shift doesn't show that its peak could be seen. A small v is a vacancy.", "lab_check": "This method missed its lab check, whose mark was a mean miss of 25%. On 36 shifts of a host's atom with one or two known bonds changed, r²SCAN's mean miss was 0.63 eV, or 56% of the measured shifts' mean size (59% in HSE06 and 52% in PBEsol). Of the 34 that were measured at 0.3 eV or more, it gave 33 the right sign and 1 almost no shift, but it gave the smaller shift of Si–H in silicon the wrong sign. All are lines of O, C, Si, Ge or As, so no metal's line was checked, and none was measured at a lone defect in a bulk crystal. They are of the same bond at a surface, at an interface or in a film, where its strain, screening and charge differ. Our shift was too large in 13 of the 14 where our defect was charged (mostly O–H), and too small in 15 of the 22 where it was neutral. On 6 shifts between two forms of a guest, mostly in heavily doped or implanted samples, r²SCAN's mean miss was 2.55 eV (89%), with every sign right. Most of that miss is from two shifts in SiO₂ between forms of opposite charge, which it made about 2.5 times too large.", "known_error": "In our tests in r²SCAN, a cell about twice as large moved 35 shifts at 16 charged defects by a mean 0.02 eV (1.5% of their mean size) and at most 0.08, and 12 shifts at 6 neutral ones by a mean 0.04 eV (6%) and at most 0.15, at a deep defect in silicon. A cutoff of 600 eV with harder PAW files for the light elements moved 20 shifts by a mean 0.01 eV (0.7%). Like atoms' core levels in the perfect cells differ by up to 0.04 eV, and mostly by under 0.01, so a shift of under 0.1 eV means little. Searching 61 defects again, with three times the random moves, found a lower state at 7 of their 183 stable charges (4%).", "lines": [{"line": "O 1s", "atom": "O2", "which": "part of the defect itself, on no site of O's own or sharing one", "neighbours_in_r²SCAN": "1 O at 1.50 Å and 2 In at 2.09 to 2.14 Å", "Bader_charge_in_r²SCAN_e": -0.72, "against": "the line of O in the perfect crystal", "shift_eV": {"r²SCAN": 1.0, "HSE06": 1.12, "PBEsol": 0.89}, "agreement_between_methods": "The three methods agree on the sign. They span 0.23 eV, or 23% of their mean size.", "parts_in_r²SCAN_eV": {"initial_state": 0.54, "screening": 0.46}, "alignment_and_images_included_in_r²SCAN_eV": -0.47, "reference_sites_in_r²SCAN": [{"neighbours": "4 In at 2.13 to 2.23 Å", "Bader_charge_e": -1.29}]}, {"line": "In 3d", "atom": "In7", "which": "the In whose bonds the defect changes most, or one of several such, which is on or near a site of its own, 2.1 Å from the nearest part of the defect", "neighbours_in_r²SCAN": "7 O at 2.14 to 2.27 Å", "Bader_charge_in_r²SCAN_e": 1.97, "against": "the line of In on the same kind of site in the perfect crystal", "shift_eV": {"r²SCAN": -0.44, "HSE06": -0.44, "PBEsol": -0.45}, "shift_from_the_mean_line_of_all_its_sites_eV": {"r²SCAN": -0.42, "HSE06": -0.43, "PBEsol": -0.44}, "agreement_between_methods": "The three methods agree on the sign. They span 0.01 eV, or 2% of their mean size.", "parts_in_r²SCAN_eV": {"initial_state": -0.48, "screening": 0.04}, "alignment_and_images_included_in_r²SCAN_eV": -0.44, "reference_sites_in_r²SCAN": [{"share": 0.25, "neighbours": "6 O at 2.18 Å", "Bader_charge_e": 1.94, "shift_from_the_mean_eV": -0.04}, {"is_this_atom's": true, "share": 0.75, "neighbours": "6 O at 2.13 to 2.23 Å", "Bader_charge_e": 1.93, "shift_from_the_mean_eV": 0.01}]}, {"line": "O 1s", "atom": "O1", "which": "of the O at and around the defect, the one with the largest initial-state shift, which is part of the defect itself, on no site of O's own or sharing one", "neighbours_in_r²SCAN": "4 In at 2.13 to 2.16 Å and 6 O at 2.55 to 2.64 Å", "Bader_charge_in_r²SCAN_e": -1.27, "against": "the line of O in the perfect crystal", "shift_eV": {"r²SCAN": -1.98, "HSE06": -1.99, "PBEsol": -1.82}, "agreement_between_methods": "The three methods agree on the sign. They span 0.17 eV, or 9% of their mean size.", "parts_in_r²SCAN_eV": {"initial_state": -2.08, "screening": 0.1}, "alignment_and_images_included_in_r²SCAN_eV": -0.47, "reference_sites_in_r²SCAN": [{"neighbours": "4 In at 2.13 to 2.23 Å", "Bader_charge_e": -1.29}]}], "structure_in_r²SCAN": {"shape": "One O lies between the sites, with 4 In at 2.13 to 2.16 Å and 6 O at 2.55 to 2.64 Å. One O lies between the sites, with 1 O at 1.50 Å and 2 In at 2.09 to 2.14 Å. Those two atoms are 4.77 Å apart. Of the host's other atoms, these have drawn apart: In–O from 2.21 to 2.98 Å.", "largest_force_eV_per_Å": 0.05, "triplet_above_the_closed_shell_at_this_structure_and_k_point_eV": 1.9, "nearest_and_most_shifted_atoms": {"columns": "atom, x, y and z (Å from the defect's middle), Bader charge (e), and initial-state shift (eV; In 3d and O 1s) from its own site in the perfect crystal, or for one of the defect's own atoms from its reference", "rows": ["O1 -1.919 1.415 -0.070 -1.27 -2.08", "O2 1.919 -1.415 0.070 -0.72 +0.54", "O3 0.609 -1.525 0.795 -0.73 +0.97", "In4 1.861 0.126 -1.344 +1.93 -0.75", "In5 -2.910 2.757 1.258 +1.96 -0.92", "In6 -0.595 2.398 -1.436 +1.96 -0.88", "In7 2.171 -3.050 1.434 +1.97 -0.48", "In8 -3.281 0.075 -1.069 +1.96 -0.95", "In9 -0.700 0.182 1.221 +1.96 -0.66", "O10 -4.387 1.338 0.548 -1.28 -1.26", "O11 -1.269 3.878 -0.031 -1.28 -1.26", "O12 -1.867 0.788 -2.541 -1.28 -1.24", "O13 -1.861 -1.216 -0.126 -1.28 -1.06", "O14 0.713 1.374 -0.028 -1.29 -0.85", "O15 -1.973 1.328 2.568 -1.28 -0.91", "O16 3.215 -1.441 2.422 -1.28 -0.55"]}, "primitive_cell_Å": ["5.0785 5.0785 5.0785", "5.0785 -5.0785 -5.0785", "-5.0785 5.0785 -5.0785"], "supercell_matrix": [[-1, 1, 0], [-1, -1, -2], [-1, -2, -1]], "nearest_image_Å": 14.4}, "run_times": ["r²SCAN relaxation in VASP, with core levels and a triplet's single point (162 atoms): 1,522 s on 16 vCPUs (Intel Xeon).", "r²SCAN relaxation of the perfect cell in VASP, with core levels and Bader charges (160 atoms): 545 s on 16 vCPUs (AMD EPYC).", "r²SCAN single point in VASP, and its Bader charges in critic2, 2 runs (160 to 162 atoms): 496 to 965 s each on 16 vCPUs (AMD EPYC).", "r²SCAN single points without a core hole and with each, in VASP, from a semilocal warm-up, 3 runs (160 to 162 atoms): 1,473 to 4,370 s each on 16 vCPUs (AMD EPYC).", "HSE06 single point without a core hole, in VASP, from a semilocal warm-up, 2 runs (160 to 162 atoms): 1,614 to 2,123 s each on 16 vCPUs (AMD EPYC, Intel Xeon).", "HSE06 single point with a core hole, in VASP, from a semilocal warm-up, 6 runs (160 to 162 atoms): 1,408 to 2,764 s each on 16 vCPUs (AMD EPYC, Intel Xeon).", "PBEsol single points without a core hole and with each, in VASP, from a semilocal warm-up, 3 runs (160 to 162 atoms): 446 to 1,563 s each on 16 vCPUs (AMD EPYC, Intel Xeon).", "PBEsol single point without a core hole, in VASP, from a semilocal warm-up (160 atoms): 215 s on 16 vCPUs (AMD EPYC)."]}